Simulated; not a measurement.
{"formula": "AgGa3Sn", "space_group": "P2_1/m", "property": "Mössbauer parameters", "of": {"nucleus": "119Sn"}, "method": {"name": "r²SCAN", "program": "dft", "known_error": "In our tests its isomer shifts missed 27 measured ones by 0.12 mm/s on average, and its splittings were typically a quarter off, and too large for tin(II)."}, "notes": ["The parameters are for atoms at rest. Velocities are for the γ ray of 23.87 keV. The splitting has the sign of eQVzz, for the excited level's tabulated quadrupole moment Q of −132 mb (Stone, IAEA, INDC(NDS)-0833, 2021).", "The isomer shift is against CaSnO₃ or SnO₂, from the density at the nucleus by a straight line that is fitted to the measured shifts of 27 sites. How well it ranks similar crystals hasn't been tested.", "Spin–orbit coupling is left out, which can move the gradients at and beside Sn. In our tests it moved some heavy elements' by next to nothing, and Bi's in Bi₂Se₃ by over half.", "The remaining notes are on the crystal's structure and ground state.", "r²SCAN puts grey tin, the reference for Sn, about 0.1 eV per atom too far below white tin, the metal (against the real difference in Mehl et al., arXiv:2010.07168). So a metal's formation energy can be about 0.1 eV too high for each Sn atom, as our fit to measured intermetallics also finds, with a wide scatter. That changes its energy above the hull only where elemental Sn is a competing phase."], "caution": "The crystal's structure or ground state is in some doubt; see the notes after the results.", "values": {"sites": {"Sn": {"isomer_shift_mm_per_s": 2.47, "quadrupole_splitting_mm_per_s": 0.19, "Vzz_1e21_V_per_m2": -2.31, "asymmetry": 0.21, "Vzz_axis": "at 15° to its shortest bond (to Ga)"}}}, "structure": {"cell": {"a": 6.553, "b": 5.702, "c": 6.318, "beta": 119.42}, "sites": [["Ag", "2a", 0, 0, 0], ["Ga", "2e", 0.285, 0.25, 0.4162], ["Ga", "2e", 0.2064, 0.25, 0.7723], ["Ga", "2e", 0.7296, 0.25, 0.5856], ["Sn", "2e", 0.6837, 0.25, 0.129]], "relaxed_in": "r²SCAN", "starting_structure": "a calculated one from the Alexandria database"}, "ground_state": {"method": "r²SCAN", "program": "dft", "energy_above_hull_meV_per_atom": 96, "magnetic_order": "none"}, "notes_on_the_results": {"notes": ["At Sn, a coarser mesh of k-points changes the quadrupole splitting by 0.02 mm/s.", "By Löwdin's projections, Sn's valence shell holds 1.44 s and 2.35 p electrons, of which the p orbital along the axis of Vzz holds 0.77 electrons, and the two across it 0.79 each on average. These counts move charge from anions to cations, so they compare only between sites with like neighbours, and to about 0.03 electron. In our tests an imbalance of under 0.2 electron followed the gradient poorly. In a few test crystals an s electron was worth about +3.6 mm/s of shift, and a p electron −0.4.", "The remaining notes are on the crystal's structure and ground state.", "The crystal's relaxation moved far from the starting structure."]}, "run_times": {"this_property": ["r²SCAN single point with electric field gradients, 2 runs (10 atoms): 65 s (960 k-points) and 90 s (2,112 k-points) on 16 vCPUs (Intel Xeon).", "r²SCAN single point (10 atoms, 490 k-points): 22 s on 16 vCPUs (Intel Xeon).", "Together these used 47 vCPU-minutes."]}}